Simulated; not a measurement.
{"material": "amorphous Nb₀.₉Ga₀.₁O₂.₄ on 4H-SiC", "family": "amorphous insulators on GaN and silicon carbide", "design": {"channel": "4H-SiC", "host": "Nb", "guest": "Ga", "share": 0.1, "nitrogen": 0}, "what": "one periodic stack of amorphous Nb₀.₉Ga₀.₁O₂.₄ and 4H-SiC(0001), with two interfaces", "formula": "Ga3Nb25C120H24O79Si120", "method": "Quenched from the melt with the learned potential PET-MAD, and partly relaxed in r²SCAN with the channel's inner planes held. The barriers use this stack's line-up, HSE06 edges for the channel, and dielectric-dependent PBE0 edges for the vibrating glass. The channel is two mirrored halves, whose backs are capped with hydrogen and face each other across a gap.", "check_against_measurements": {"summary": "Barriers for holes were compared with 18 photoemission values from three groups, mostly of simple oxides on GaN. A change of insulator within one group's values was 0.63 eV off, against 1.03 eV for predicting no change, but among the metal oxides alone it was hardly better than predicting no change. Barriers for electrons failed the same check (1.6 eV off, no better than no change), and oxynitrides, the interface's own dipole and the other properties are unchecked.", "properties": {"barrier for holes": {"bar": "missed, with an error in a change of 0.63 eV, where 0.5 was allowed and predicting no change gives 1.03", "least_change_taken_as_resolved": "0.65 eV"}}, "failed": {"barrier for electrons": "an error in a change of 1.63 eV, against a bar of 0.50 and 1.60 for predicting no change"}}, "caveats": ["The hybrid's gaps of these glasses can miss those of real films by about 2 eV either way. Silica's is 9.9 eV against a measured 8.9 (Afanas'ev and Stesmans, 2000), and MgO's barriers on GaN are 2.3 eV for holes and 0.1 for electrons, against a measured 1.2 and 2.8 (Supardan and colleagues, 2019)."], "caution": "Some of these results are doubtful; see the notes after them.", "quench_ps": 13.8, "barriers_ev": {"electrons": -0.261, "holes": 2.532}, "r2scan_gap_at_one_k_point_ev": 1.364, "largest_force_left_ev_angstrom": 0.09, "structure_from_learned_potential": {"lattice_angstrom": [[9.228, 5.328, 0.0], [-9.228, 5.328, 0.0], [0.0, 0.0, 47.602]], "sites_fractional": [["Si", 0.9926, 0.4943, 0.5759], ["Si", 0.1638, 0.8334, 0.576], ["Si", 0.9934, 0.9971, 0.5763], ["Si", 0.1658, 0.3333, 0.5761], ["Si", 0.331, 0.6627, 0.5773], ["Si", 0.3322, 0.1652, 0.5743], ["Si", 0.4979, 0.4982, 0.574], ["Si", 0.6672, 0.8322, 0.5762], ["Si", 0.4927, 0.9972, 0.5766], ["Si", 0.6635, 0.3322, 0.5749], ["Si", 0.8306, 0.661, 0.5768], ["Si", 0.8265, 0.159, 0.5766], ["C", 0.1636, 0.6638, 0.5642], ["C", 0.3291, 0.9976, 0.5616], ["C", 0.1632, 0.1644, 0.5633], ["C", 0.3314, 0.4994, 0.5621], ["C", 0.4972, 0.8308, 0.564], ["C", 0.4978, 0.3318, 0.5613], ["C", 0.6665, 0.6649, 0.563], ["C", 0.8304, 0.9975, 0.5616], ["C", 0.6621, 0.1638, 0.5633], ["C", 0.8304, 0.4976, 0.5618], ["C", 0.9956, 0.8302, 0.5635], ["C", 0.9961, 0.3292, 0.5635], ["Si", 0.1663, 0.6662, 0.5235], ["Si", 0.3327, 0.9995, 0.5226], ["Si", 0.1656, 0.1662, 0.5232], ["Si", 0.3329, 0.5002, 0.5227], ["Si", 0.4994, 0.8328, 0.5236], ["Si", 0.4998, 0.333, 0.5223], ["Si", 0.6672, 0.6667, 0.523], ["Si", 0.8329, 0.9997, 0.5227], ["Si", 0.6658, 0.1659, 0.5233], ["Si", 0.8329, 0.4998, 0.5226], ["Si", 0.9989, 0.8327, 0.5233], ["Si", 0.9991, 0.3323, 0.5234], ["C", 0.1667, 0.5, 0.5097], ["C", 0.3333, 0.8333, 0.5097], ["C", 0.1667, 1.0, 0.5097], ["C", 0.3333, 0.3333, 0.5097], ["C", 0.5, 0.6667, 0.5097], ["C", 0.5, 0.1667, 0.5097], ["C", 0.6667, 0.5, 0.5097], ["C", 0.8333, 0.8333, 0.5097], ["C", 0.6667, 1.0, 0.5097], ["C", 0.8333, 0.3333, 0.5097], ["C", 0.0, 0.6667, 0.5097], ["C", 0.0, 0.1667, 0.5097], ["Si", 0.1667, 0.5, 0.4699], ["Si", 0.3333, 0.8333, 0.4699], ["Si", 0.1667, 1.0, 0.4699], ["Si", 0.3333, 0.3333, 0.4699], ["Si", 0.5, 0.6667, 0.4699], ["Si", 0.5, 0.1667, 0.4699], ["Si", 0.6667, 0.5, 0.4699], ["Si", 0.8333, 0.8333, 0.4699], ["Si", 0.6667, 1.0, 0.4699], ["Si", 0.8333, 0.3333, 0.4699], ["Si", 0.0, 0.6667, 0.4699], ["Si", 0.0, 0.1667, 0.4699], ["C", 0.1667, 0.6667, 0.4567], ["C", 0.3333, 0.0, 0.4567], ["C", 0.1667, 0.1667, 0.4567], ["C", 0.3333, 0.5, 0.4567], ["C", 0.5, 0.8333, 0.4567], ["C", 0.5, 0.3333, 0.4567], ["C", 0.6667, 0.6667, 0.4567], ["C", 0.8333, 0.0, 0.4567], ["C", 0.6667, 0.1667, 0.4567], ["C", 0.8333, 0.5, 0.4567], ["C", 0.0, 0.8333, 0.4567], ["C", 0.0, 0.3333, 0.4567], ["Si", 0.1667, 0.6667, 0.417], ["Si", 0.3333, 0.0, 0.417], ["Si", 0.1667, 0.1667, 0.417], ["Si", 0.3333, 0.5, 0.417], ["Si", 0.5, 0.8333, 0.417], ["Si", 0.5, 0.3333, 0.417], ["Si", 0.6667, 0.6667, 0.417], ["Si", 0.8333, 0.0, 0.417], ["Si", 0.6667, 0.1667, 0.417], ["Si", 0.8333, 0.5, 0.417], ["Si", 0.0, 0.8333, 0.417], ["Si", 0.0, 0.3333, 0.417], ["C", 1.0, 0.5, 0.4039], ["C", 0.1667, 0.8333, 0.4039], ["C", 0.0, 0.0, 0.4039], ["C", 0.1667, 0.3333, 0.4039], ["C", 0.3333, 0.6667, 0.4039], ["C", 0.3333, 0.1667, 0.4039], ["C", 0.5, 0.5, 0.4039], ["C", 0.6667, 0.8333, 0.4039], ["C", 0.5, 1.0, 0.4039], ["C", 0.6667, 0.3333, 0.4039], ["C", 0.8333, 0.6667, 0.4039], ["C", 0.8333, 0.1667, 0.4039], ["Si", 1.0, 0.5, 0.3641], ["Si", 0.1667, 0.8333, 0.3641], ["Si", 0.0, 0.0, 0.3641], ["Si", 0.1667, 0.3333, 0.3641], ["Si", 0.3333, 0.6667, 0.3641], ["Si", 0.3333, 0.1667, 0.3641], ["Si", 0.5, 0.5, 0.3641], ["Si", 0.6667, 0.8333, 0.3641], ["Si", 0.5, 1.0, 0.3641], ["Si", 0.6667, 0.3333, 0.3641], ["Si", 0.8333, 0.6667, 0.3641], ["Si", 0.8333, 0.1667, 0.3641], ["C", 0.1667, 0.6667, 0.3509], ["C", 0.3333, 0.0, 0.3509], ["C", 0.1667, 0.1667, 0.3509], ["C", 0.3333, 0.5, 0.3509], ["C", 0.5, 0.8333, 0.3509], ["C", 0.5, 0.3333, 0.3509], ["C", 0.6667, 0.6667, 0.3509], ["C", 0.8333, 0.0, 0.3509], ["C", 0.6667, 0.1667, 0.3509], ["C", 0.8333, 0.5, 0.3509], ["C", 0.0, 0.8333, 0.3509], ["C", 0.0, 0.3333, 0.3509], ["H", 0.1667, 0.6667, 0.3284], ["H", 0.3333, 0.0, 0.3284], ["H", 0.1667, 0.1667, 0.3284], ["H", 0.3333, 0.5, 0.3284], ["H", 0.5, 0.8333, 0.3284], ["H", 0.5, 0.3333, 0.3284], ["H", 0.6667, 0.6667, 0.3284], ["H", 0.8333, 0.0, 0.3284], ["H", 0.6667, 0.1667, 0.3284], ["H", 0.8333, 0.5, 0.3284], ["H", 0.0, 0.8333, 0.3284], ["H", 0.0, 0.3333, 0.3284], ["Si", 0.0044, 0.5002, 0.9987], ["Si", 0.1702, 0.8374, 0.999], ["Si", 0.0017, 0.0041, 0.0004], ["Si", 0.1686, 0.3363, 0.9993], ["Si", 0.3382, 0.6727, 0.0009], ["Si", 0.3328, 0.1684, 0.0002], ["Si", 0.5063, 0.5036, 0.9987], ["Si", 0.6709, 0.8367, 0.0003], ["Si", 0.5016, 0.003, 0.9998], ["Si", 0.6697, 0.3394, 0.9991], ["Si", 0.8355, 0.6713, 0.9991], ["Si", 0.8322, 0.1676, 0.9994], ["C", 0.1691, 0.67, 0.013], ["C", 0.3356, 0.0026, 0.0131], ["C", 0.1676, 0.1699, 0.0134], ["C", 0.3377, 0.5037, 0.0123], ["C", 0.5042, 0.8382, 0.0133], ["C", 0.5013, 0.3352, 0.0126], ["C", 0.6694, 0.6695, 0.0134], ["C", 0.8355, 0.0033, 0.0135], ["C", 0.6668, 0.1704, 0.0125], ["C", 0.8375, 0.5043, 0.0121], ["C", 0.0028, 0.8365, 0.0125], ["C", 0.0001, 0.3327, 0.013], ["Si", 0.1666, 0.6671, 0.0525], ["Si", 0.3338, 0.0003, 0.0527], ["Si", 0.1666, 0.1674, 0.0528], ["Si", 0.3343, 0.5006, 0.0524], ["Si", 0.5007, 0.8341, 0.0529], ["Si", 0.5003, 0.3337, 0.0525], ["Si", 0.667, 0.6669, 0.0527], ["Si", 0.8339, 0.0008, 0.0529], ["Si", 0.6666, 0.1676, 0.0525], ["Si", 0.8343, 0.5009, 0.0522], ["Si", 0.0004, 0.8335, 0.0525], ["Si", 0.9999, 0.333, 0.0525], ["C", 0.1667, 0.5, 0.066], ["C", 0.3333, 0.8333, 0.066], ["C", 0.1667, 1.0, 0.066], ["C", 0.3333, 0.3333, 0.066], ["C", 0.5, 0.6667, 0.066], ["C", 0.5, 0.1667, 0.066], ["C", 0.6667, 0.5, 0.066], ["C", 0.8333, 0.8333, 0.066], ["C", 0.6667, 1.0, 0.066], ["C", 0.8333, 0.3333, 0.066], ["C", 0.0, 0.6667, 0.066], ["C", 0.0, 0.1667, 0.066], ["Si", 0.1667, 0.5, 0.1058], ["Si", 0.3333, 0.8333, 0.1058], ["Si", 0.1667, 1.0, 0.1058], ["Si", 0.3333, 0.3333, 0.1058], ["Si", 0.5, 0.6667, 0.1058], ["Si", 0.5, 0.1667, 0.1058], ["Si", 0.6667, 0.5, 0.1058], ["Si", 0.8333, 0.8333, 0.1058], ["Si", 0.6667, 1.0, 0.1058], ["Si", 0.8333, 0.3333, 0.1058], ["Si", 0.0, 0.6667, 0.1058], ["Si", 0.0, 0.1667, 0.1058], ["C", 0.1667, 0.6667, 0.119], ["C", 0.3333, 0.0, 0.119], ["C", 0.1667, 0.1667, 0.119], ["C", 0.3333, 0.5, 0.119], ["C", 0.5, 0.8333, 0.119], ["C", 0.5, 0.3333, 0.119], ["C", 0.6667, 0.6667, 0.119], ["C", 0.8333, 0.0, 0.119], ["C", 0.6667, 0.1667, 0.119], ["C", 0.8333, 0.5, 0.119], ["C", 0.0, 0.8333, 0.119], ["C", 0.0, 0.3333, 0.119], ["Si", 0.1667, 0.6667, 0.1587], ["Si", 0.3333, 0.0, 0.1587], ["Si", 0.1667, 0.1667, 0.1587], ["Si", 0.3333, 0.5, 0.1587], ["Si", 0.5, 0.8333, 0.1587], ["Si", 0.5, 0.3333, 0.1587], ["Si", 0.6667, 0.6667, 0.1587], ["Si", 0.8333, 0.0, 0.1587], ["Si", 0.6667, 0.1667, 0.1587], ["Si", 0.8333, 0.5, 0.1587], ["Si", 0.0, 0.8333, 0.1587], ["Si", 0.0, 0.3333, 0.1587], ["C", 1.0, 0.5, 0.1718], ["C", 0.1667, 0.8333, 0.1718], ["C", 0.0, 0.0, 0.1718], ["C", 0.1667, 0.3333, 0.1718], ["C", 0.3333, 0.6667, 0.1718], ["C", 0.3333, 0.1667, 0.1718], ["C", 0.5, 0.5, 0.1718], ["C", 0.6667, 0.8333, 0.1718], ["C", 0.5, 1.0, 0.1718], ["C", 0.6667, 0.3333, 0.1718], ["C", 0.8333, 0.6667, 0.1718], ["C", 0.8333, 0.1667, 0.1718], ["Si", 1.0, 0.5, 0.2116], ["Si", 0.1667, 0.8333, 0.2116], ["Si", 0.0, 0.0, 0.2116], ["Si", 0.1667, 0.3333, 0.2116], ["Si", 0.3333, 0.6667, 0.2116], ["Si", 0.3333, 0.1667, 0.2116], ["Si", 0.5, 0.5, 0.2116], ["Si", 0.6667, 0.8333, 0.2116], ["Si", 0.5, 1.0, 0.2116], ["Si", 0.6667, 0.3333, 0.2116], ["Si", 0.8333, 0.6667, 0.2116], ["Si", 0.8333, 0.1667, 0.2116], ["C", 0.1667, 0.6667, 0.2248], ["C", 0.3333, 0.0, 0.2248], ["C", 0.1667, 0.1667, 0.2248], ["C", 0.3333, 0.5, 0.2248], ["C", 0.5, 0.8333, 0.2248], ["C", 0.5, 0.3333, 0.2248], ["C", 0.6667, 0.6667, 0.2248], ["C", 0.8333, 0.0, 0.2248], ["C", 0.6667, 0.1667, 0.2248], ["C", 0.8333, 0.5, 0.2248], ["C", 0.0, 0.8333, 0.2248], ["C", 0.0, 0.3333, 0.2248], ["H", 0.1667, 0.6667, 0.2473], ["H", 0.3333, 0.0, 0.2473], ["H", 0.1667, 0.1667, 0.2473], ["H", 0.3333, 0.5, 0.2473], ["H", 0.5, 0.8333, 0.2473], ["H", 0.5, 0.3333, 0.2473], ["H", 0.6667, 0.6667, 0.2473], ["H", 0.8333, 0.0, 0.2473], ["H", 0.6667, 0.1667, 0.2473], ["H", 0.8333, 0.5, 0.2473], ["H", 0.0, 0.8333, 0.2473], ["H", 0.0, 0.3333, 0.2473], ["O", 0.3135, 0.5128, 0.9169], ["Nb", 0.2414, 0.5335, 0.7141], ["O", 0.0845, 0.446, 0.8195], ["Nb", 0.5988, 0.5011, 0.8342], ["O", 0.4859, 0.1707, 0.6515], ["O", 0.5175, 0.3844, 0.913], ["O", 0.801, 0.5716, 0.7515], ["Nb", 0.9431, 0.2798, 0.6831], ["O", 0.4634, 0.9899, 0.6102], ["O", 0.2145, 0.2225, 0.9137], ["O", 0.3346, 0.8693, 0.6634], ["O", 0.2404, 0.3473, 0.8628], ["O", 0.8489, 0.8584, 0.7502], ["O", 0.6758, 0.36, 0.9646], ["Nb", 0.4826, 0.3422, 0.634], ["O", 0.1499, 0.5624, 0.7544], ["O", 0.0967, 0.4569, 0.6543], ["O", 0.7701, 0.9714, 0.917], ["Nb", 0.0329, 0.6057, 0.8983], ["O", 0.9754, 0.9942, 0.6106], ["O", 0.1754, 0.3455, 0.9652], ["O", 0.7272, 0.6513, 0.8076], ["O", 0.2587, 0.0725, 0.8057], ["Nb", 0.8704, 0.5898, 0.7087], ["O", 0.3404, 0.3605, 0.6545], ["O", 0.7869, 0.2964, 0.6655], ["Ga", 0.1884, 0.5077, 0.9484], ["O", 0.9986, 0.9084, 0.9188], ["O", 0.6446, 0.4416, 0.6574], ["O", 0.8259, 0.6785, 0.9645], ["O", 0.1709, 0.8499, 0.6103], ["O", 0.1344, 0.7793, 0.88], ["O", 0.0654, 0.0339, 0.7087], ["O", 0.0595, 0.1619, 0.8299], ["O", 0.8336, 0.2188, 0.8469], ["O", 0.2039, 0.0533, 0.6575], ["O", 0.1762, 0.6528, 0.9248], ["O", 0.497, 0.992, 0.9647], ["Nb", 0.1914, 0.7427, 0.7504], ["O", 0.0516, 0.7732, 0.7782], ["O", 0.3116, 0.1588, 0.9662], ["O", 0.1641, 0.3262, 0.6946], ["O", 0.3388, 0.6819, 0.966], ["Ga", 0.666, 0.217, 0.8449], ["O", 0.5507, 0.0558, 0.6998], ["O", 0.3685, 0.629, 0.6767], ["O", 0.847, 0.5417, 0.914], ["Nb", 0.3715, 0.9821, 0.8085], ["Nb", 0.8362, 0.9172, 0.7093], ["O", 0.019, 0.4466, 0.7073], ["Nb", 0.8346, 0.4968, 0.6362], ["Nb", 0.8293, 0.9915, 0.6353], ["O", 0.3484, 0.1727, 0.6087], ["Nb", 0.668, 0.0547, 0.935], ["O", 0.7161, 0.3856, 0.7113], ["O", 0.4224, 0.3621, 0.8194], ["O", 0.9706, 0.1687, 0.6547], ["O", 0.4947, 0.4871, 0.6085], ["Nb", 0.3153, 0.9784, 0.6366], ["O", 0.0003, 0.0021, 0.9657], ["O", 0.8621, 0.1145, 0.7068], ["Nb", 0.2134, 0.1733, 0.6877], ["O", 0.965, 0.4848, 0.6102], ["O", 0.8323, 0.6392, 0.6116], ["O", 0.3487, 0.8774, 0.7754], ["O", 0.6833, 0.847, 0.9662], ["O", 0.347, 0.4942, 0.7349], ["O", 0.5594, 0.1274, 0.8124], ["O", 0.8124, 0.1341, 0.6102], ["O", 0.1843, 0.8534, 0.9645], ["O", 0.0202, 0.4941, 0.9652], ["Nb", 0.2431, 0.1924, 0.835], ["O", 0.5315, 0.5056, 0.9648], ["O", 0.6214, 0.9262, 0.6566], ["O", 0.6943, 0.6754, 0.9194], ["O", 0.8447, 0.9017, 0.6693], ["O", 0.6865, 0.8381, 0.61], ["Nb", 0.8182, 0.8453, 0.9367], ["O", 0.7054, 0.2014, 0.9149], ["Nb", 0.6709, 0.495, 0.938], ["O", 0.182, 0.3536, 0.61], ["O", 0.3245, 0.6434, 0.6121], ["O", 0.2868, 0.0123, 0.9158], ["O", 0.661, 0.3478, 0.6094], ["O", 0.5264, 0.1091, 0.871], ["O", 0.3203, 0.7534, 0.7194], ["Nb", 0.3506, 0.9611, 0.8818], ["O", 0.6323, 0.8449, 0.7096], ["O", 0.927, 0.5971, 0.6683], ["O", 0.8046, 0.1513, 0.9654], ["O", 0.2694, 0.0926, 0.8632], ["O", 0.0386, 0.4588, 0.8783], ["Nb", 0.8588, 0.7236, 0.774], ["O", 0.7943, 0.703, 0.7037], ["O", 0.5264, 0.5355, 0.8665], ["O", 0.445, 0.9034, 0.9117], ["Ga", 0.3239, 0.8313, 0.9444], ["Nb", 0.264, 0.4937, 0.6404], ["Nb", 0.3617, 0.4052, 0.8964], ["O", 0.691, 0.4021, 0.844], ["Nb", 0.4932, 0.8493, 0.6845], ["O", 0.3342, 0.8818, 0.8417], ["O", 0.0537, 0.7303, 0.7226], ["Nb", 0.1729, 0.0657, 0.9364], ["O", 0.3999, 0.2208, 0.7008], ["Nb", 0.5855, 0.2324, 0.6885], ["Nb", 0.0359, 0.3293, 0.847]]}, "structure_after_r2scan": {"lattice_angstrom": [[9.228, 5.328, 0.0], [-9.228, 5.328, 0.0], [0.0, 0.0, 47.602]], "sites_fractional": [["Si", 0.9934, 0.495, 0.5756], ["Si", 0.1644, 0.8331, 0.5757], ["Si", 0.9944, 0.9971, 0.576], ["Si", 0.1657, 0.3324, 0.5759], ["Si", 0.3301, 0.6617, 0.5773], ["Si", 0.333, 0.1651, 0.5743], ["Si", 0.4973, 0.4973, 0.5742], ["Si", 0.667, 0.8321, 0.5762], ["Si", 0.4937, 0.9971, 0.5765], ["Si", 0.664, 0.3326, 0.5747], ["Si", 0.8316, 0.664, 0.5754], ["Si", 0.8282, 0.1595, 0.577], ["C", 0.1638, 0.6639, 0.564], ["C", 0.33, 0.9977, 0.5618], ["C", 0.164, 0.1642, 0.5634], ["C", 0.3315, 0.4988, 0.5623], ["C", 0.4972, 0.8303, 0.5642], ["C", 0.4981, 0.3318, 0.5614], ["C", 0.6653, 0.6646, 0.5629], ["C", 0.8308, 0.9977, 0.5618], ["C", 0.6633, 0.164, 0.5637], ["C", 0.8308, 0.4984, 0.5617], ["C", 0.9973, 0.8316, 0.5631], ["C", 0.9963, 0.3294, 0.5636], ["Si", 0.1664, 0.6661, 0.5234], ["Si", 0.3328, 0.9995, 0.5226], ["Si", 0.1658, 0.1661, 0.5231], ["Si", 0.3329, 0.5001, 0.5228], ["Si", 0.4994, 0.8327, 0.5236], ["Si", 0.4998, 0.333, 0.5222], ["Si", 0.6667, 0.6665, 0.5229], ["Si", 0.8329, 0.9998, 0.5228], ["Si", 0.6661, 0.1659, 0.5233], ["Si", 0.8329, 0.4998, 0.5224], ["Si", 0.9994, 0.8331, 0.523], ["Si", 0.999, 0.3322, 0.5233], ["C", 0.1667, 0.5, 0.5097], ["C", 0.3333, 0.8333, 0.5097], ["C", 0.1667, 1.0, 0.5097], ["C", 0.3333, 0.3333, 0.5097], ["C", 0.5, 0.6667, 0.5097], ["C", 0.5, 0.1667, 0.5097], ["C", 0.6667, 0.5, 0.5097], ["C", 0.8333, 0.8333, 0.5097], ["C", 0.6667, 1.0, 0.5097], ["C", 0.8333, 0.3333, 0.5097], ["C", 0.0, 0.6667, 0.5097], ["C", 0.0, 0.1667, 0.5097], ["Si", 0.1667, 0.5, 0.4699], ["Si", 0.3333, 0.8333, 0.4699], ["Si", 0.1667, 1.0, 0.4699], ["Si", 0.3333, 0.3333, 0.4699], ["Si", 0.5, 0.6667, 0.4699], ["Si", 0.5, 0.1667, 0.4699], ["Si", 0.6667, 0.5, 0.4699], ["Si", 0.8333, 0.8333, 0.4699], ["Si", 0.6667, 1.0, 0.4699], ["Si", 0.8333, 0.3333, 0.4699], ["Si", 0.0, 0.6667, 0.4699], ["Si", 0.0, 0.1667, 0.4699], ["C", 0.1667, 0.6667, 0.4567], ["C", 0.3333, 0.0, 0.4567], ["C", 0.1667, 0.1667, 0.4567], ["C", 0.3333, 0.5, 0.4567], ["C", 0.5, 0.8333, 0.4567], ["C", 0.5, 0.3333, 0.4567], ["C", 0.6667, 0.6667, 0.4567], ["C", 0.8333, 0.0, 0.4567], ["C", 0.6667, 0.1667, 0.4567], ["C", 0.8333, 0.5, 0.4567], ["C", 0.0, 0.8333, 0.4567], ["C", 0.0, 0.3333, 0.4567], ["Si", 0.1667, 0.6667, 0.417], ["Si", 0.3333, 0.0, 0.417], ["Si", 0.1667, 0.1667, 0.417], ["Si", 0.3333, 0.5, 0.417], ["Si", 0.5, 0.8333, 0.417], ["Si", 0.5, 0.3333, 0.417], ["Si", 0.6667, 0.6667, 0.417], ["Si", 0.8333, 0.0, 0.417], ["Si", 0.6667, 0.1667, 0.417], ["Si", 0.8333, 0.5, 0.417], ["Si", 0.0, 0.8333, 0.417], ["Si", 0.0, 0.3333, 0.417], ["C", 1.0, 0.5, 0.4039], ["C", 0.1667, 0.8333, 0.4039], ["C", 0.0, 0.0, 0.4039], ["C", 0.1667, 0.3333, 0.4039], ["C", 0.3333, 0.6667, 0.4039], ["C", 0.3333, 0.1667, 0.4039], ["C", 0.5, 0.5, 0.4039], ["C", 0.6667, 0.8333, 0.4039], ["C", 0.5, 1.0, 0.4039], ["C", 0.6667, 0.3333, 0.4039], ["C", 0.8333, 0.6667, 0.4039], ["C", 0.8333, 0.1667, 0.4039], ["Si", 1.0, 0.5, 0.3641], ["Si", 0.1667, 0.8333, 0.3641], ["Si", 0.0, 0.0, 0.3641], ["Si", 0.1667, 0.3333, 0.3641], ["Si", 0.3333, 0.6667, 0.3641], ["Si", 0.3333, 0.1667, 0.3641], ["Si", 0.5, 0.5, 0.3641], ["Si", 0.6667, 0.8333, 0.3641], ["Si", 0.5, 1.0, 0.3641], ["Si", 0.6667, 0.3333, 0.3641], ["Si", 0.8333, 0.6667, 0.3641], ["Si", 0.8333, 0.1667, 0.3641], ["C", 0.1667, 0.6667, 0.3509], ["C", 0.3333, 0.0, 0.3509], ["C", 0.1667, 0.1667, 0.3509], ["C", 0.3333, 0.5, 0.3509], ["C", 0.5, 0.8333, 0.3509], ["C", 0.5, 0.3333, 0.3509], ["C", 0.6667, 0.6667, 0.3509], ["C", 0.8333, 0.0, 0.3509], ["C", 0.6667, 0.1667, 0.3509], ["C", 0.8333, 0.5, 0.3509], ["C", 0.0, 0.8333, 0.3509], ["C", 0.0, 0.3333, 0.3509], ["H", 0.1667, 0.6667, 0.3284], ["H", 0.3333, 0.0, 0.3284], ["H", 0.1667, 0.1667, 0.3284], ["H", 0.3333, 0.5, 0.3284], ["H", 0.5, 0.8333, 0.3284], ["H", 0.5, 0.3333, 0.3284], ["H", 0.6667, 0.6667, 0.3284], ["H", 0.8333, 0.0, 0.3284], ["H", 0.6667, 0.1667, 0.3284], ["H", 0.8333, 0.5, 0.3284], ["H", 0.0, 0.8333, 0.3284], ["H", 0.0, 0.3333, 0.3284], ["Si", 0.0043, 0.4991, 0.999], ["Si", 0.1699, 0.836, 0.9993], ["Si", 0.0019, 0.0029, 0.0006], ["Si", 0.1683, 0.3347, 0.9995], ["Si", 0.3377, 0.6707, 0.0011], ["Si", 0.3326, 0.167, 0.0006], ["Si", 0.506, 0.5023, 0.999], ["Si", 0.671, 0.8357, 0.0006], ["Si", 0.5013, 0.001, 0.0001], ["Si", 0.67, 0.3379, 0.9996], ["Si", 0.8353, 0.6698, 0.9994], ["Si", 0.8332, 0.1671, 0.0], ["C", 0.169, 0.669, 0.013], ["C", 0.3357, 0.0015, 0.0131], ["C", 0.1677, 0.1687, 0.0134], ["C", 0.3377, 0.5024, 0.0123], ["C", 0.504, 0.8365, 0.0133], ["C", 0.5012, 0.3338, 0.0127], ["C", 0.6692, 0.6685, 0.0134], ["C", 0.8358, 0.0024, 0.0135], ["C", 0.667, 0.1691, 0.0125], ["C", 0.8376, 0.5033, 0.0122], ["C", 0.0027, 0.8353, 0.0125], ["C", 0.0004, 0.3321, 0.0132], ["Si", 0.1666, 0.667, 0.0526], ["Si", 0.3338, 0.0001, 0.0528], ["Si", 0.1664, 0.1671, 0.0529], ["Si", 0.3343, 0.5003, 0.0525], ["Si", 0.5006, 0.8338, 0.053], ["Si", 0.5002, 0.3334, 0.0526], ["Si", 0.6669, 0.6667, 0.0528], ["Si", 0.8341, 0.0006, 0.053], ["Si", 0.6664, 0.1672, 0.0526], ["Si", 0.8343, 0.5007, 0.0523], ["Si", 0.0004, 0.8332, 0.0525], ["Si", 0.9998, 0.3327, 0.0526], ["C", 0.1667, 0.5, 0.066], ["C", 0.3333, 0.8333, 0.066], ["C", 0.1667, 1.0, 0.066], ["C", 0.3333, 0.3333, 0.066], ["C", 0.5, 0.6667, 0.066], ["C", 0.5, 0.1667, 0.066], ["C", 0.6667, 0.5, 0.066], ["C", 0.8333, 0.8333, 0.066], ["C", 0.6667, 1.0, 0.066], ["C", 0.8333, 0.3333, 0.066], ["C", 0.0, 0.6667, 0.066], ["C", 0.0, 0.1667, 0.066], ["Si", 0.1667, 0.5, 0.1058], ["Si", 0.3333, 0.8333, 0.1058], ["Si", 0.1667, 1.0, 0.1058], ["Si", 0.3333, 0.3333, 0.1058], ["Si", 0.5, 0.6667, 0.1058], ["Si", 0.5, 0.1667, 0.1058], ["Si", 0.6667, 0.5, 0.1058], ["Si", 0.8333, 0.8333, 0.1058], ["Si", 0.6667, 1.0, 0.1058], ["Si", 0.8333, 0.3333, 0.1058], ["Si", 0.0, 0.6667, 0.1058], ["Si", 0.0, 0.1667, 0.1058], ["C", 0.1667, 0.6667, 0.119], ["C", 0.3333, 0.0, 0.119], ["C", 0.1667, 0.1667, 0.119], ["C", 0.3333, 0.5, 0.119], ["C", 0.5, 0.8333, 0.119], ["C", 0.5, 0.3333, 0.119], ["C", 0.6667, 0.6667, 0.119], ["C", 0.8333, 0.0, 0.119], ["C", 0.6667, 0.1667, 0.119], ["C", 0.8333, 0.5, 0.119], ["C", 0.0, 0.8333, 0.119], ["C", 0.0, 0.3333, 0.119], ["Si", 0.1667, 0.6667, 0.1587], ["Si", 0.3333, 0.0, 0.1587], ["Si", 0.1667, 0.1667, 0.1587], ["Si", 0.3333, 0.5, 0.1587], ["Si", 0.5, 0.8333, 0.1587], ["Si", 0.5, 0.3333, 0.1587], ["Si", 0.6667, 0.6667, 0.1587], ["Si", 0.8333, 0.0, 0.1587], ["Si", 0.6667, 0.1667, 0.1587], ["Si", 0.8333, 0.5, 0.1587], ["Si", 0.0, 0.8333, 0.1587], ["Si", 0.0, 0.3333, 0.1587], ["C", 1.0, 0.5, 0.1718], ["C", 0.1667, 0.8333, 0.1718], ["C", 0.0, 0.0, 0.1718], ["C", 0.1667, 0.3333, 0.1718], ["C", 0.3333, 0.6667, 0.1718], ["C", 0.3333, 0.1667, 0.1718], ["C", 0.5, 0.5, 0.1718], ["C", 0.6667, 0.8333, 0.1718], ["C", 0.5, 1.0, 0.1718], ["C", 0.6667, 0.3333, 0.1718], ["C", 0.8333, 0.6667, 0.1718], ["C", 0.8333, 0.1667, 0.1718], ["Si", 1.0, 0.5, 0.2116], ["Si", 0.1667, 0.8333, 0.2116], ["Si", 0.0, 0.0, 0.2116], ["Si", 0.1667, 0.3333, 0.2116], ["Si", 0.3333, 0.6667, 0.2116], ["Si", 0.3333, 0.1667, 0.2116], ["Si", 0.5, 0.5, 0.2116], ["Si", 0.6667, 0.8333, 0.2116], ["Si", 0.5, 1.0, 0.2116], ["Si", 0.6667, 0.3333, 0.2116], ["Si", 0.8333, 0.6667, 0.2116], ["Si", 0.8333, 0.1667, 0.2116], ["C", 0.1667, 0.6667, 0.2248], ["C", 0.3333, 0.0, 0.2248], ["C", 0.1667, 0.1667, 0.2248], ["C", 0.3333, 0.5, 0.2248], ["C", 0.5, 0.8333, 0.2248], ["C", 0.5, 0.3333, 0.2248], ["C", 0.6667, 0.6667, 0.2248], ["C", 0.8333, 0.0, 0.2248], ["C", 0.6667, 0.1667, 0.2248], ["C", 0.8333, 0.5, 0.2248], ["C", 0.0, 0.8333, 0.2248], ["C", 0.0, 0.3333, 0.2248], ["H", 0.1667, 0.6667, 0.2473], ["H", 0.3333, 0.0, 0.2473], ["H", 0.1667, 0.1667, 0.2473], ["H", 0.3333, 0.5, 0.2473], ["H", 0.5, 0.8333, 0.2473], ["H", 0.5, 0.3333, 0.2473], ["H", 0.6667, 0.6667, 0.2473], ["H", 0.8333, 0.0, 0.2473], ["H", 0.6667, 0.1667, 0.2473], ["H", 0.8333, 0.5, 0.2473], ["H", 0.0, 0.8333, 0.2473], ["H", 0.0, 0.3333, 0.2473], ["O", 0.3138, 0.504, 0.9172], ["Nb", 0.2491, 0.5194, 0.7146], ["O", 0.0871, 0.4348, 0.8201], ["Nb", 0.5988, 0.4866, 0.8338], ["O", 0.4873, 0.1693, 0.6523], ["O", 0.5188, 0.3795, 0.9134], ["O", 0.8072, 0.5535, 0.7506], ["Nb", 0.9372, 0.2611, 0.6854], ["O", 0.4676, 0.9908, 0.6104], ["O", 0.2151, 0.2139, 0.9142], ["O", 0.3363, 0.8657, 0.663], ["O", 0.242, 0.3397, 0.8629], ["O", 0.8495, 0.8367, 0.7498], ["O", 0.6764, 0.3575, 0.9649], ["Nb", 0.4812, 0.3397, 0.6347], ["O", 0.1633, 0.5401, 0.7532], ["O", 0.0953, 0.4441, 0.6554], ["O", 0.773, 0.969, 0.9175], ["Nb", 0.0311, 0.597, 0.8985], ["O", 0.9771, 0.9918, 0.6105], ["O", 0.1739, 0.342, 0.9654], ["O", 0.7327, 0.6319, 0.8066], ["O", 0.2543, 0.0539, 0.807], ["Nb", 0.8792, 0.566, 0.7085], ["O", 0.3367, 0.355, 0.6554], ["O", 0.7667, 0.2511, 0.6701], ["Ga", 0.1868, 0.5033, 0.9489], ["O", 0.9999, 0.8992, 0.9195], ["O", 0.6489, 0.4453, 0.6562], ["O", 0.8256, 0.6755, 0.9647], ["O", 0.171, 0.8471, 0.6102], ["O", 0.1375, 0.7721, 0.8803], ["O", 0.0634, 0.0164, 0.7078], ["O", 0.0588, 0.1503, 0.8313], ["O", 0.8345, 0.2093, 0.8472], ["O", 0.2044, 0.0477, 0.6564], ["O", 0.1749, 0.646, 0.9249], ["O", 0.4966, 0.9876, 0.9647], ["Nb", 0.1979, 0.7226, 0.7512], ["O", 0.0557, 0.7499, 0.7777], ["O", 0.311, 0.1552, 0.9664], ["O", 0.1602, 0.3163, 0.6984], ["O", 0.3379, 0.6777, 0.9661], ["Ga", 0.6643, 0.2021, 0.8451], ["O", 0.5396, 0.0348, 0.703], ["O", 0.3668, 0.6228, 0.6764], ["O", 0.8483, 0.5372, 0.9147], ["Nb", 0.371, 0.9681, 0.8087], ["Nb", 0.8347, 0.8931, 0.7087], ["O", 0.9982, 0.4343, 0.7072], ["Nb", 0.8341, 0.5103, 0.6335], ["Nb", 0.8321, 0.9889, 0.6348], ["O", 0.352, 0.1722, 0.6089], ["Nb", 0.671, 0.0506, 0.9366], ["O", 0.7021, 0.3711, 0.7112], ["O", 0.4218, 0.3452, 0.8196], ["O", 0.9772, 0.1591, 0.6565], ["O", 0.4922, 0.4834, 0.6089], ["Nb", 0.317, 0.9744, 0.6361], ["O", 0.0013, 0.0001, 0.9657], ["O", 0.8641, 0.0969, 0.7087], ["Nb", 0.2076, 0.1605, 0.6873], ["O", 0.9668, 0.4878, 0.6101], ["O", 0.8359, 0.6541, 0.6107], ["O", 0.3496, 0.8557, 0.7764], ["O", 0.684, 0.8455, 0.9662], ["O", 0.3805, 0.5049, 0.7316], ["O", 0.5578, 0.1151, 0.8125], ["O", 0.8189, 0.1362, 0.611], ["O", 0.1837, 0.851, 0.9646], ["O", 0.0201, 0.4922, 0.9655], ["Nb", 0.2423, 0.1797, 0.8357], ["O", 0.5319, 0.5029, 0.965], ["O", 0.6203, 0.9196, 0.6573], ["O", 0.693, 0.6719, 0.9196], ["O", 0.8415, 0.8901, 0.6683], ["O", 0.6861, 0.8377, 0.6101], ["Nb", 0.8183, 0.8409, 0.937], ["O", 0.6962, 0.1918, 0.9161], ["Nb", 0.6711, 0.4922, 0.9389], ["O", 0.1788, 0.347, 0.61], ["O", 0.3197, 0.64, 0.6121], ["O", 0.2899, 0.0043, 0.9166], ["O", 0.6632, 0.3508, 0.6094], ["O", 0.5261, 0.093, 0.8711], ["O", 0.3233, 0.7436, 0.7198], ["Nb", 0.3502, 0.9481, 0.8828], ["O", 0.633, 0.8265, 0.7087], ["O", 0.9268, 0.5815, 0.6669], ["O", 0.8082, 0.1524, 0.9658], ["O", 0.2722, 0.0859, 0.8644], ["O", 0.0381, 0.449, 0.879], ["Nb", 0.8624, 0.7038, 0.7737], ["O", 0.8155, 0.694, 0.7032], ["O", 0.5285, 0.5236, 0.8657], ["O", 0.4405, 0.8885, 0.9119], ["Ga", 0.3224, 0.8259, 0.945], ["Nb", 0.2601, 0.4874, 0.6398], ["Nb", 0.3612, 0.3955, 0.8969], ["O", 0.6871, 0.3862, 0.8447], ["Nb", 0.4913, 0.8387, 0.6848], ["O", 0.3345, 0.8702, 0.8416], ["O", 0.0584, 0.7064, 0.7233], ["Nb", 0.1736, 0.0567, 0.9371], ["O", 0.3874, 0.2019, 0.7009], ["Nb", 0.581, 0.2108, 0.6895], ["Nb", 0.0367, 0.3187, 0.8478]]}, "definitions": "The barrier for holes is the channel's valence edge less the insulator's, and that for electrons is the insulator's conduction edge less the channel's. By our own rule, the glass's valence edge passes over one filled level for every 20 anions, which in oxides usually puts it 0.2 to 0.7 eV under the highest, and with nitrogen can put it further. Its conduction edge passes over up to as many empty levels that are spread over fewer than ten atoms.", "notes_on_the_results": {"known_limit": "Against 12 measured cases on GaN and SiC, ten of this method's conduction edges were within about 0.8 eV, as often high as low. MgO's was about 3 eV too low, and that of an oxide of Al and Ti 1.5 eV too high. So a change in the barrier for electrons between insulators was no better than predicting none. "}, "run_times": ["r²SCAN and HSE06 on the channel's crystal (8 atoms): 8 s on 16 vCPUs (Intel Xeon).", "melt, quench and vibrations of the glass with PET-MAD, 6 runs (102 atoms): 2,081 to 2,597 s each on 4 vCPUs (AMD EPYC).", "r²SCAN relaxation of the glass in the DFT code, 6 runs (102 atoms): 242 to 1,016 s each on 16 vCPUs (AMD EPYC, Intel Xeon).", "levels of the glass in the DFT code, once with HSE06 and twice with dielectric-dependent PBE0, 6 runs (102 atoms): 358 to 429 s each on 16 vCPUs (AMD EPYC).", "melt and quench of the insulator on the channel with PET-MAD, 10 runs (275 atoms): 618 to 1,947 s each on 16 vCPUs (AMD EPYC, Intel Xeon).", "r²SCAN relaxation of the stack in the DFT code, 10 runs (371 atoms): 246 to 676 s each on 16 vCPUs (AMD EPYC, Intel Xeon)."]}